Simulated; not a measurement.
{"formula": "HfPd3", "space_group": "R-3m", "property": "relaxed structure and formation energy", "method": {"name": "r²SCAN", "program": "dft", "known_error": "On alloys and other crystals with few anions or none in our tests, it missed measured formation enthalpies by 0.05 eV per atom and volumes by 1.5% on average. Its competing phases and elements may have used any of our builds. Put on one zero, their energies agreed within 0.13 meV per atom in nine of ten, but about one magnetic run in fifty ended in another state."}, "notes": ["A learned potential took the relaxation's first steps, and DFT finished it. No distortion of lower symmetry was looked for, except any that an order of spins or orbitals brings, so the crystal may be unstable against one.", "The values with spin–orbit coupling rest on a further run, with no atom moved. All the others leave it out.", "The hull is built from a list of measured and predicted phases of these elements, in the same method. Most of those were relaxed by a learned potential and then loosely by DFT, which in a few left the potential's cell as it was.", "In our tests the cohesive energies of 22 transition metals missed by 0.4 eV per atom on average, and a compound carries its elements' errors in proportion.", "The states at the Fermi level are averaged over about 0.1 eV.", "A label such as Hf1 counts that element's sites, in the structure's order.", "The formation energy is relative to hcp Hf and fcc Pd (ferromagnetic in r²SCAN, unlike the real metal; the moments lower that metal by about 10 meV per Pd atom)."], "caution": "Some of these results are doubtful; see the notes after them.", "structure": {"cell": {"a": 5.618, "c": 20.799}, "sites": [["Hf", "3a", 0, 0, 0], ["Hf", "6c", 0, 0, 0.2194], ["Pd", "9e", 0.5, 0, 0], ["Pd", "18h", 0.1643, 0.8357, 0.556]], "relaxed_in": "r²SCAN", "before_relaxation": {"source": "a calculated one from the Alexandria database", "space_group": "R-3m", "cell": {"a": 5.661, "c": 20.968}, "sites": [["Hf", "3a", 0, 0, 0], ["Hf", "6c", 0, 0, 0.2197], ["Pd", "9e", 0.5, 0, 0], ["Pd", "18h", 0.1647, 0.8353, 0.5559]]}}, "values": {"formation_energy_eV_per_atom": -0.868, "energy_above_hull_meV_per_atom": 13, "cohesive_energy_eV_per_atom": 5.53, "band_gap_eV": 0.0, "states_at_fermi_level_per_eV_per_atom": 0.27, "unenhanced_sommerfeld_coefficient_mJ_per_K2_per_mol_of_atoms": 0.63, "density_g_per_cm3": 13.08, "volume_Å3_per_atom": 15.79, "magnetic_order": "none", "formation_energy_with_spin_orbit_eV_per_atom": -0.867, "band_gap_with_spin_orbit_eV": 0.0, "states_at_fermi_level_with_spin_orbit_per_eV_per_atom": 0.27, "dimensions_of_bonding": 3, "is_polar": false, "nearest_neighbours_Å": {"Pd–Pd": 2.77, "Hf–Pd": 2.8}, "neighbours": {"Hf1": "12 Pd (6 at 2.81 and 6 at 2.83 Å) [cuboctahedron]", "Hf2": "12 Pd (3 at 2.80, 6 at 2.81 and 3 at 2.87 Å) [anticuboctahedron]", "Pd1": "4 Hf (2 at 2.81 and 2 at 2.87 Å) and 8 Pd at 2.81 Å [cuboctahedron]", "Pd2": "8 Pd at 2.77 to 2.85 Å and 4 Hf (1 at 2.80, 2 at 2.81 and 1 at 2.83 Å) [anticuboctahedron]"}, "shortest_distances_of_other_pairs_Å": {"Hf–Hf": 3.92}, "lowest_mixture_of_other_formulas": [{"formula": "Hf3Pd7", "space_group": "C2/m", "share_of_atoms": 0.5, "formation_energy_eV_per_atom": -0.795, "structure_is_from": "Alexandria"}, {"formula": "HfPd4", "space_group": "P4/mmm", "share_of_atoms": 0.5, "formation_energy_eV_per_atom": -0.725, "structure_is_by_analogy": true}], "energy_above_that_mixture_meV_per_atom": -108}, "measured": ["Measured on HfPd3 (P63/mmc): formation enthalpy -354 kJ/mol.", "Measured on HfPd3 (P63/mmc): volume 15.57 Å³/atom (diffraction)."], "notes_on_the_results": {"notes": ["The crystal lies 13 meV per atom above another structure of this formula, a measured one (COD 1523506) in space group P6_3/mmc. That structure has a formation energy of −0.881 eV per atom and 15.8 Å³ per atom, and is listed with 16 atoms in its primitive cell. On its own mesh of k-points, that structure's gap is zero in r²SCAN.", "No lower state came from starting with parallel spins.", "Its electrons could fill whole bands, but these overlap the next by at least 1.07 eV."]}, "run_times": {"relaxation_and_ground_state": ["The learned potential PET-MAD, first guess at the structure, which DFT may not use (12 atoms): 15 s on 4 vCPUs (AMD EPYC).", "r²SCAN single point, 4 runs (12 atoms): from 12 s (196 k-points, light settings) to 31 s (196 k-points, spin-polarised, light settings) on 4 vCPUs (Intel Xeon), summing to 87 s.", "r²SCAN single point (12 atoms, 675 k-points): 16 s on 16 vCPUs (Intel Xeon).", "r²SCAN relaxation (12 atoms, 245 k-points, 5 steps): 15 s on 16 vCPUs (Intel Xeon).", "r²SCAN single point with band energies (12 atoms, 245 k-points, bands at 154 k-points): 32 s on 16 vCPUs (Intel Xeon).", "r²SCAN single point with density of states (12 atoms, 108 k-points, 864-point k-mesh for the density of states): 12 s on 16 vCPUs (Intel Xeon).", "r²SCAN+SOC single point with density of states (12 atoms, 108 k-points, 864-point k-mesh for the density of states): 48 s on 16 vCPUs (Intel Xeon).", "Together these used 40 vCPU-minutes."]}}